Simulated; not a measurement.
{"formula": "Pd12Sn3Bi", "space_group": "P4/mmm", "property": "electric field gradients and quadrupole couplings", "method": {"name": "r²SCAN", "program": "our DFT code", "known_error": "In our tests on 74 crystals, 83 quadrupole couplings of various elements lay typically 10% from the measured ones, and within 25% four times in five, though small ones can be far off."}, "notes": ["The gradients are for atoms at rest. Vzz is the tensor's principal value of largest size. A coupling is the size of eQVzz/h, for the isotope's tabulated quadrupole moment Q (Stone, IAEA, INDC(NDS)-0833, 2021, and for Bi arXiv:2503.19488). A site's number counts its element's sites in the structure's order. The gradients are calculated with harder PAW data than usual, which can change the gradients at elements other than Bi by about a tenth.", "Spin–orbit coupling is left out, which can move the gradients at and beside Sn and Bi. In our tests it moved some heavy elements' by next to nothing, and Bi's in Bi₂Se₃ by over half."], "caution": "Some of these results are doubtful; see the notes after them.", "values": {"sites": {"Pd1": {"Vzz_1e21_V_per_m2": -8.01, "asymmetry": 0.0, "isotope": "105Pd", "quadrupole_coupling_size_MHz": 128, "highest_NQR_line_MHz": 38.3}, "Pd2": {"Vzz_1e21_V_per_m2": -9.06, "asymmetry": 0.0, "isotope": "105Pd", "quadrupole_coupling_size_MHz": 145, "highest_NQR_line_MHz": 43.4}, "Pd3": {"Vzz_1e21_V_per_m2": -7.54, "asymmetry": 0.0, "isotope": "105Pd", "quadrupole_coupling_size_MHz": 120, "highest_NQR_line_MHz": 36.1}, "Pd4": {"Vzz_1e21_V_per_m2": -8.33, "asymmetry": 0.08, "isotope": "105Pd", "quadrupole_coupling_size_MHz": 133, "highest_NQR_line_MHz": 39.8}, "Pd5": {"Vzz_1e21_V_per_m2": -7.98, "asymmetry": 0.06, "isotope": "105Pd", "quadrupole_coupling_size_MHz": 127, "highest_NQR_line_MHz": 38.2}, "Sn1": {"Vzz_1e21_V_per_m2": null}, "Sn2": {"Vzz_1e21_V_per_m2": -0.84, "asymmetry": 0.0}, "Bi": {"Vzz_1e21_V_per_m2": 8.84, "asymmetry": 0.0, "Vzz_axis": "along c", "isotope": "209Bi", "quadrupole_coupling_size_MHz": 90.2, "highest_NQR_line_MHz": 15.0}}}, "structure": {"cell": {"a": 4.03, "c": 16.074}, "sites": [["Pd", "1a", 0, 0, 0], ["Pd", "1b", 0, 0, 0.5], ["Pd", "2g", 0, 0, 0.2476], ["Pd", "4i", 0, 0.5, 0.1236], ["Pd", "4i", 0, 0.5, 0.3693], ["Sn", "1c", 0.5, 0.5, 0], ["Sn", "2h", 0.5, 0.5, 0.2453], ["Bi", "1d", 0.5, 0.5, 0.5]], "relaxed_in": "r²SCAN", "starting_structure": "a calculated one from the Alexandria database"}, "ground_state": {"method": "r²SCAN", "program": "our DFT code", "energy_above_hull_meV_per_atom": 1, "magnetic_order": "none"}, "notes_on_the_results": {"notes": ["In 10²¹ V/m², Vzz comes out as +0.01 (asymmetry 0.00) at Sn1. That isn't given as a value, since it changes much with the k-points.", "At Bi, a coarser mesh of k-points changes the gradient by 9%.", "By Löwdin's projections, Bi's p orbital along the axis of Vzz holds 0.98 electrons, and the two across it 1.01 each on average. These counts move charge from anions to cations, so they compare only between sites with like neighbours, and to about 0.03 electron. In our tests an imbalance of under 0.2 electron followed the gradient poorly.", "The gradient at Pd1, Pd2, Pd3, Pd4 and Pd5 is what is left of large parts that cancel. In our repeats of gradients over 0.3 × 10²¹ V/m² that passed our other checks, our DFT code's and VASP's sizes differed by over a quarter at 3 of 36 sites of Pd and 12 of 55 of Pt.", "At Pd1, Pd2, Pd3, Pd4, Pd5 and Sn2, a coarser mesh of k-points may change the gradient by up to a quarter, or by 0.04 × 10²¹ V/m² where it is small."]}, "run_times": {"this_property": ["Our DFT code, r²SCAN single point with electric field gradients (16 atoms, 726 k-points, 800 eV cutoff): 40 s on 16 vCPUs (AMD EPYC).", "Our DFT code, r²SCAN single point with electric field gradients (16 atoms, 324 k-points, 800 eV cutoff): 85 s on 4 vCPUs (AMD EPYC).", "Our DFT code, r²SCAN single point (16 atoms, 864 k-points): 30 s on 16 vCPUs (AMD EPYC).", "Together these used 24 vCPU-minutes."]}}